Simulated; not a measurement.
{"formula": "CaCuAs2O7", "space_group": "P2_1/c", "property": "electronic permittivity and Born charges", "method": {"name": "HSE06 perturbation theory, with the ions held, on the structure from r²SCAN, in its magnetic order", "program": "dft", "known_error": "In our tests of HSE06 on 15 magnetic insulators, beside four in which it gave no value or didn't finish, the electronic permittivity was typically 6% from the measured one, and no crystal's mean error was much over 10%, except in two compounds of Eu, whose values were 20 and 51% too high."}, "notes": ["The indices and the reflectance, at normal incidence, hold well below the gap and above the vibrations, and the polarisability is by Clausius and Mossotti's relation. A single permittivity is a mean over directions, and the single index and the reflectance follow from the mean electronic permittivity. The principal indices are listed lowest first, and the birefringence is their spread.", "Tensors have x along a and y in the plane of a and b, and a Born tensor is that of the atom at its site's listed position, with a row for each direction of the field. An element's sites are numbered in the structure's order.", "The structure's stability wasn't tested in HSE06.", "The remaining notes are on the crystal's structure and ground state.", "r²SCAN can choose the wrong magnetic order, or give one to a crystal that really has none."], "caution": "The crystal's structure or ground state is in some doubt; see the notes after the results.", "structure": {"cell": {"a": 7.224, "b": 8.934, "c": 9.268, "beta": 109.42}, "sites": [["Ca", "4e", 0.2487, 0.0659, 0.4428], ["Cu", "4e", 0.2158, 0.0516, 0.8186], ["As", "4e", 0.0221, 0.6992, 0.4554], ["As", "4e", 0.4193, 0.7389, 0.7353], ["O", "4e", 0.0048, 0.5886, 0.3052], ["O", "4e", 0.0103, 0.6196, 0.915], ["O", "4e", 0.1532, 0.1781, 0.9645], ["O", "4e", 0.249, 0.6406, 0.5827], ["O", "4e", 0.3487, 0.5809, 0.2166], ["O", "4e", 0.3672, 0.2294, 0.7995], ["O", "4e", 0.4259, 0.644, 0.8916]], "relaxed_in": "r²SCAN", "starting_structure": "a measured one from the Crystallography Open Database"}, "values": {"electronic_permittivity": 3.15, "refractive_index": 1.78, "principal_refractive_indices": [1.729, 1.792, 1.806], "birefringence": 0.076, "reflectance_below_the_gap": 0.078, "electronic_polarisability_Å3_per_formula_unit": 14.1, "electronic_permittivity_tensor": [[3.22, 0, -0.09], [0, 3.21, 0], [-0.09, 0, 3.03]], "born_charges_e": [{"site": "Ca", "mean": 2.58, "tensor": [[2.46, 0, 0.03], [0.09, 2.77, -0.06], [0.12, 0.15, 2.53]]}, {"site": "Cu", "mean": 2.21, "tensor": [[2.32, 0.16, -0.5], [-0.01, 2.49, 0.21], [-0.48, 0.09, 1.82]]}, {"site": "As1", "mean": 3.61, "tensor": [[3.8, -0.48, -0.06], [0.22, 3.43, 0.26], [0.08, -0.31, 3.6]]}, {"site": "As2", "mean": 3.66, "tensor": [[3.91, 0.08, 0.49], [-0.42, 3.41, -0.31], [0.21, 0.27, 3.66]]}, {"site": "O1", "mean": -1.68, "tensor": [[-1.49, 0.46, 0.14], [0.36, -1.69, -0.5], [0.1, -0.43, -1.86]]}, {"site": "O2", "mean": -1.74, "tensor": [[-1.51, 0.08, -0.03], [0.12, -2.19, -0.25], [0, -0.42, -1.51]]}, {"site": "O3", "mean": -1.69, "tensor": [[-2.02, 0.09, 0.65], [0.32, -1.55, -0.28], [0.61, -0.25, -1.51]]}, {"site": "O4", "mean": -1.85, "tensor": [[-1.96, -0.12, -1.16], [-0.11, -1.21, -0.27], [-1.07, -0.24, -2.37]]}, {"site": "O5", "mean": -1.67, "tensor": [[-1.44, -0.59, 0.11], [-0.58, -2.33, -0.01], [0.19, 0.25, -1.25]]}, {"site": "O6", "mean": -1.75, "tensor": [[-2.51, -0.34, 0.23], [-0.44, -1.52, -0.03], [0.12, -0.02, -1.21]]}, {"site": "O7", "mean": -1.69, "tensor": [[-1.56, -0.17, 0.08], [-0.06, -1.6, 0.5], [0.12, 0.61, -1.9]]}]}, "ground_state": {"method": "r²SCAN", "program": "dft", "energy_above_hull_meV_per_atom": 18, "magnetic_order": "antiferromagnetic"}, "notes_on_the_results": {"notes": ["The remaining notes are on the crystal's structure and ground state.", "Without a U, the gap in r²SCAN of a compound with moments on an open d shell can be several times too narrow."]}, "run_times": {"this_property": ["HSE06 single point (44 atoms, 12 k-points, spin-polarised): 3.5 min on 16 vCPUs (Intel Xeon).", "HSE06 DFPT permittivity and Born charges with their ground state (44 atoms, 12 k-points, further k-points of its own for the field's response, spin-polarised): 32 min on 32 vCPUs (Intel Xeon).", "Together these used 18 vCPU-hours."]}}